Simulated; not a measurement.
{"formula": "C9H10N2O5", "space_group": "P-1", "property": "band gap under pressure", "method": {"name": "r²SCAN+rVV10, from cells of slightly less and more volume with the shape and atoms relaxed, at 0 K", "program": "dft", "known_error": "In our tests of r²SCAN on nine mostly stiff crystals without moments, the gap's dE/d ln V was on average 1.0 eV from the measured one and its dE/dP 7 meV per GPa, though a soft crystal's error per GPa can be many times that."}, "notes": ["Its molecules, chains or layers are only weakly bound to one another, so the modulus, and any slope per GPa, is rough.", "The remaining notes are on the crystal's structure and ground state.", "In a crystal of molecules, the gap in r²SCAN+rVV10 was typically 35 to 45% narrower than by G₀W₀ in our tests."], "values": {"gap_slope_with_pressure_meV_per_GPa": -131, "gap_slope_with_log_volume_eV": 1.8, "least_direct_gap_slope_with_log_volume_eV": 1.82, "hydrostatic_bulk_modulus_GPa": 13.8}, "structure": {"cell": {"a": 5.054, "b": 7.447, "c": 12.919, "alpha": 75.28, "beta": 82.43, "gamma": 78.27}, "sites": [["C", "2i", 0.0107, 0.3268, 0.4282], ["C", "2i", 0.0337, 0.2494, 0.0629], ["C", "2i", 0.0416, 0.7941, 0.4626], ["C", "2i", 0.0695, 0.1037, 0.1674], ["C", "2i", 0.1038, 0.556, 0.2323], ["C", "2i", 0.1382, 0.4177, 0.704], ["C", "2i", 0.2578, 0.2862, 0.3696], ["C", "2i", 0.2663, 0.2262, 0.9792], ["C", "2i", 0.3045, 0.4041, 0.2694], ["H", "2i", -0.0154, 0.6136, 0.9184], ["H", "2i", 0.1203, 0.9735, 0.6893], ["H", "2i", 0.1579, 0.7553, 0.9659], ["H", "2i", 0.1388, 0.6539, 0.1564], ["H", "2i", 0.2996, 0.3012, 0.732], ["H", "2i", 0.3189, 0.8379, 0.3366], ["H", "2i", 0.4074, 0.1661, 0.4034], ["H", "2i", 0.4301, 0.6524, 0.4452], ["H", "2i", 0.4362, 0.0605, 0.889], ["H", "2i", 0.4941, 0.3786, 0.2212], ["O", "2i", 0.1451, 0.0797, 0.5779], ["O", "2i", 0.1451, 0.884, 0.7656], ["O", "2i", 0.265, 0.0823, 0.9359], ["O", "2i", 0.2809, 0.9904, 0.1887], ["O", "2i", 0.4357, 0.3274, 0.9538], ["N", "2i", 0.1861, 0.5284, 0.6074], ["N", "2i", 0.2858, 0.7607, 0.4126]], "relaxed_in": "r²SCAN+rVV10", "starting_structure": "a measured one from the Crystallography Open Database"}, "ground_state": {"method": "r²SCAN+rVV10", "program": "dft", "energy_above_hull_meV_per_atom": 172, "band_gap_eV": 3.59, "magnetic_order": "none"}, "notes_on_the_results": {"notes": ["With 2% less and more volume (steps of 0.02 in ln V), and the shape and atoms relaxed, the pressure changes by +0.30 and −0.25 GPa, which is a bulk modulus of 13.8 GPa. Each 1% of volume changes a by 0.43%, b by 0.59% and c by 0.10%, and the angles too.", "The r²SCAN+rVV10 gap changes by −36 meV when squeezed and by +36 meV when stretched, so dE/d ln V is 1.80 eV and dE/dP is −130.9 meV per GPa.", "The least direct gap changes by −37 meV when squeezed and by +36 meV when stretched, so its dE/d ln V is 1.82 eV and its dE/dP is −132.2 meV per GPa.", "The remaining notes are on the crystal's structure and ground state.", "Its volume ends 6% smaller than in the measured structure from which it began. The calculation leaves out thermal and zero-point expansion."]}, "run_times": {"this_property": ["r²SCAN+rVV10 relaxation in a fixed cell, 11 runs (52 atoms, 100 k-points): from 33 s (1 step) to 2.8 min (11 steps) on 16 vCPUs (Intel Xeon), summing to 17 min.", "r²SCAN+rVV10 single point with band energies, 3 runs (52 atoms, 24 k-points, bands at 45 k-points): 11 to 22 s each on 16 vCPUs (Intel Xeon), summing to 44 s.", "Together these used 4.8 vCPU-hours."]}}